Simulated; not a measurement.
{"formula": "Y8Si11", "space_group": "Imm2", "property": "phonon-limited electrical resistivity", "method": {"name": "Harmonic phonons and their coupling to the electrons by linear response in r²SCAN, without spin–orbit coupling, and then the Boltzmann equation, whose result our own script scales to the converged plasma energy", "program": "dft", "known_error": "In our tests it gave 0.35 to 1.6 times the measured resistivities of 37 compounds, and typically 0.85 times."}, "notes": ["The mesh of phonons stands for a supercell 13 Å wide. The electrons' smearing of 0.4 eV, with which the phonons were calculated, can hide a weak charge-density wave. For the sums over the Fermi surface, the phonons and their coupling were interpolated onto a much denser mesh.", "The resistivity that is given without an axis is the inverse of the conductivity's mean over directions, the mean free path is a mean too, and the plasma energy a root mean square.", "In our tests on 20 superconductors, λ in r²SCAN was typically 1.5 times the value inferred from experiment."], "caution": "Some of these results are doubtful; see the notes after them.", "values": {"resistivity_300K_microohm_cm": 57, "resistivity_by_axis_300K_microohm_cm": {"a": 70, "b": 34, "c": 100}, "resistivity_rise_300K_percent_per_K": 0.38, "resistivity_77K_microohm_cm": 7.1, "resistivity_of_8nm_wire_along_best_of_three_axes_300K_microohm_cm": 49, "current_weighted_mean_free_path_300K_nm": 5.6, "drude_lifetime_300K_fs": 12, "electronic_thermal_conductivity_by_wiedemann_franz_300K_W_per_m_K": 13, "plasma_energy_eV": 2.7, "plasma_energy_by_axis_eV": {"a": 2.4, "b": 3.4, "c": 1.9}, "root_mean_square_fermi_speed_1e6_m_per_s": 0.38, "states_of_both_spins_at_fermi_level_per_eV_per_atom": 0.38, "electron_phonon_coupling_lambda": 0.35, "transport_electron_phonon_coupling": 0.37, "phonon_energy_below_which_half_of_the_transport_coupling_lies_meV": 19, "phonon_energy_below_which_half_of_the_resistivity_at_77K_lies_meV": 16}, "structure": {"cell": {"a": 4.233, "b": 7.671, "c": 24.01}, "sites": [["Y", "2a", 0, 0, 0], ["Y", "2a", 0, 0, 0.2731], ["Y", "2b", 0, 0.5, 0.0046], ["Y", "2b", 0, 0.5, 0.2754], ["Y", "4d", 0, 0.2503, 0.8717], ["Y", "4d", 0, 0.2565, 0.1437], ["Si", "2a", 0, 0, 0.3973], ["Si", "2a", 0, 0, 0.5912], ["Si", "2a", 0, 0, 0.6893], ["Si", "2b", 0, 0.5, 0.3993], ["Si", "2b", 0, 0.5, 0.6805], ["Si", "4d", 0, 0.247, 0.4595], ["Si", "4d", 0, 0.256, 0.747], ["Si", "4d", 0, 0.2968, 0.5587]], "relaxed_in": "r²SCAN", "starting_structure": "a calculated one from the Open Quantum Materials Database"}, "ground_state": {"method": "r²SCAN", "program": "dft", "energy_above_hull_meV_per_atom": 4, "magnetic_order": "none"}, "notes_on_the_results": {"notes": ["In μΩ cm, the resistivity is 1207 times the transport coupling, λ_tr, over the square of the plasma energy in eV, times 0.92 for how fully 300 K excites the phonons, and times 0.97 for the rest: the current favours the states that scatter least, and the bands change within kT of the Fermi level. The rise with temperature and the value at 77 K are by Ziman's formula, which at 77 K lay 10 to 80% above the full Boltzmann equation in our tests.", "The wire is a square one along b, the best of three directions at right angles, whose walls scatter every electron diffusely. Wires in other directions may differ: in our two tests on cubic metals, they gave up to 7% more in NiAl, and about twice as much in ReO₃.", "The mean free path isn't scaled to the converged plasma energy, and its convergence with the mesh for the Fermi surface wasn't checked. With an eighth of the points on the mesh for the Fermi surface, the resistivity comes out within 1%, and the wire's differs by under 1%. The full mesh's density of states is within 3% of the converged one. The phonons' own mesh wasn't refined. The phonons were calculated directly at none of the wavevectors that would double the primitive cell, so an instability there could be missed."]}, "run_times": {"this_property": ["r²SCAN single point (19 atoms, 36 k-points): 15 s on 4 vCPUs (AMD EPYC).", "r²SCAN single point (19 atoms, 240 k-points): 11 s on 16 vCPUs (AMD EPYC).", "r²SCAN relaxation (19 atoms, 135 k-points, 2 steps): 10 s on 16 vCPUs (AMD EPYC).", "r²SCAN DFPT electron–phonon coupling with its ground state, Boltzmann resistivity and Eliashberg equations (19 atoms, 243 k-points, 9-point q-mesh, 4,608-point fine k- and q-mesh): 1.9 h on 60 vCPUs (AMD EPYC).", "Together these used 114 vCPU-hours."]}}